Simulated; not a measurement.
{"material": "amorphous Zr₀.₆Hf₀.₄O₂ on GaP", "family": "amorphous insulators on silicon, germanium and other cubic channels", "design": {"channel": "GaP", "host": "Zr", "guest": "Hf", "share": 0.4, "nitrogen": 0}, "what": "one periodic stack of amorphous Zr₀.₆Hf₀.₄O₂ and GaP(001), with two interfaces", "formula": "Ga48Hf16Zr24O92P40", "method": "A stack is periodic, with two abrupt interfaces on GaP(001), and has no native oxide, interlayer, hydrogen or fixed charge. Both of the channel's faces end in Ga. The insulator has just enough extra anions to take the electrons of the faces' cut bonds. The insulator was melted and quenched between the faces by the learned potential PET-MAD, with every mass set to 25 u, under restraints that keep the channel whole, its back bonds free of anions, the anions apart and the film unpolarised. Then r²SCAN relaxed it for up to about eight steps at one k-point, with the channel's inner planes held, and lined up the two sides by the potentials at their atoms. The insulator's edges are medians over 6 cells of the glass alone, which PET-MAD quenched and r²SCAN relaxed. They are from PBE0 with 1/ε∞ of exact exchange, in one snapshot of PET-MAD's zero-point and 300 K vibrations. The channel's edges are HSE06's at r²SCAN's lattice, with the valence edge raised as spin–orbit coupling raises r²SCAN's. The code is our DFT code, but for the channel's lattice and spin–orbit shift and the glass's ε∞, which are VASP's.", "check_against_measurements": {"summary": "This method failed its check, against internal photoemission from one group on 12 channels and photoemission from seven groups on silicon. Between channels, a change in the insulator's conduction edge over the channel's valence edge was 0.68 eV off (root mean square), where 0.5 was allowed and predicting no change gives 0.70. A change of insulator was 0.69 eV off for electrons, against 0.64, and 0.87 for holes, against 0.92. Without silica, both were about twice as far off as predicting no change. Against internal photoemission, the conduction edges of insulators other than silica lay 0.5 eV too low on silicon, on average, and 0.5 eV too high on germanium. Barriers for holes were 0.7 eV too high on average, and Al₂O₃'s and HfO₂'s on silicon 0.9 to 2.3 eV too high. Nine of the alloy channels weren't compared, SiGe among them. The channel's gap, which the barrier for electrons subtracts, is unchecked, as are the density, the permittivity and the bonds.", "properties": {}}, "caveats": ["The potential feels no long-range field, and it sets where the ions near the interface end up, and so the interface's dipole. Melting eight pairs again in r²SCAN moved their mean barriers by up to 0.7 eV, and the standard errors leave that out.", "A stack has a gap if r²SCAN gives it over 0.3 eV at its one k-point. The others are averaged in, and the mean is unsound if they are the majority.", "By our own rule, a cell is partly crystallised if its cations' strongest Bragg peak is over half a perfect crystal's. Glassy ones have 0.15 to 0.4 of it, and some lie between.", "The hybrid's gaps of these glasses can miss those of real films by about 2 eV either way. Silica's is 9.9 eV against a measured 8.9 (Afanas'ev and Stesmans, 2000)."], "this_stack": {"electron_barrier_ev": 1.171, "hole_barrier_ev": 2.226, "r2scan_gap_at_one_k_point_ev": 2.393}, "mean_of_all_stacks": {"electron_barrier_ev": 1.153, "hole_barrier_ev": 2.243, "percent_with_a_gap": 100.0}, "partly_crystallised": false, "strongest_bragg_peak_of_the_cations": 0.361, "mean_atom_of_the_channel_faces": {"bonds_to_insulator_anions": 2.0, "bonds_to_insulator_cations": 0.0, "bonds_along_the_face": 0.0, "share_with_under_four_bonds": 0.0}, "largest_force_left_ev_angstrom": 0.055, "quench_ps": 14.1, "structure_from_learned_potential": {"lattice_angstrom": [[10.9, 0.0, 0.0], [0.0, 10.9, 0.0], [0.0, 0.0, 31.367]], "sites_fractional": [["Ga", 0.0025, 0.0245, 0.437], ["Ga", 0.2335, 0.2278, 0.4351], ["Ga", 0.0276, 0.5065, 0.4362], ["Ga", 0.2426, 0.7378, 0.43], ["Ga", 0.5359, 0.9939, 0.4356], ["Ga", 0.7412, 0.2378, 0.4357], ["Ga", 0.4993, 0.5386, 0.4375], ["Ga", 0.7539, 0.7288, 0.441], ["P", 0.1339, 0.3709, 0.3903], ["P", 0.3807, 0.1124, 0.3969], ["P", 0.1146, 0.8774, 0.3943], ["P", 0.374, 0.6279, 0.3855], ["P", 0.6189, 0.383, 0.3992], ["P", 0.8777, 0.1345, 0.3898], ["P", 0.6462, 0.8675, 0.3905], ["P", 0.8813, 0.6149, 0.3954], ["Ga", 0.0031, 0.2539, 0.3465], ["Ga", 0.249, 0.9965, 0.35], ["Ga", 0.9971, 0.7496, 0.3492], ["Ga", 0.2518, 0.4985, 0.3457], ["Ga", 0.4987, 0.2503, 0.3516], ["Ga", 0.7549, 0.0034, 0.3471], ["Ga", 0.5061, 0.7546, 0.3471], ["Ga", 0.7482, 0.4969, 0.3503], ["P", 0.125, 0.125, 0.3041], ["P", 0.375, 0.375, 0.3041], ["P", 0.125, 0.625, 0.3041], ["P", 0.375, 0.875, 0.3041], ["P", 0.625, 0.125, 0.3041], ["P", 0.875, 0.375, 0.3041], ["P", 0.625, 0.625, 0.3041], ["P", 0.875, 0.875, 0.3041], ["Ga", 0.0, 0.0, 0.2606], ["Ga", 0.25, 0.25, 0.2606], ["Ga", 0.0, 0.5, 0.2606], ["Ga", 0.25, 0.75, 0.2606], ["Ga", 0.5, 0.0, 0.2606], ["Ga", 0.75, 0.25, 0.2606], ["Ga", 0.5, 0.5, 0.2606], ["Ga", 0.75, 0.75, 0.2606], ["P", 0.125, 0.375, 0.2172], ["P", 0.375, 0.125, 0.2172], ["P", 0.125, 0.875, 0.2172], ["P", 0.375, 0.625, 0.2172], ["P", 0.625, 0.375, 0.2172], ["P", 0.875, 0.125, 0.2172], ["P", 0.625, 0.875, 0.2172], ["P", 0.875, 0.625, 0.2172], ["Ga", 0.0, 0.25, 0.1737], ["Ga", 0.25, 0.0, 0.1737], ["Ga", 0.0, 0.75, 0.1737], ["Ga", 0.25, 0.5, 0.1737], ["Ga", 0.5, 0.25, 0.1737], ["Ga", 0.75, 0.0, 0.1737], ["Ga", 0.5, 0.75, 0.1737], ["Ga", 0.75, 0.5, 0.1737], ["P", 0.125, 0.125, 0.1303], ["P", 0.375, 0.375, 0.1303], ["P", 0.125, 0.625, 0.1303], ["P", 0.375, 0.875, 0.1303], ["P", 0.625, 0.125, 0.1303], ["P", 0.875, 0.375, 0.1303], ["P", 0.625, 0.625, 0.1303], ["P", 0.875, 0.875, 0.1303], ["Ga", 0.9994, 0.9969, 0.0849], ["Ga", 0.249, 0.2543, 0.0865], ["Ga", 0.9986, 0.5006, 0.0871], ["Ga", 0.253, 0.7507, 0.0835], ["Ga", 0.4972, 0.0014, 0.0877], ["Ga", 0.7528, 0.248, 0.0839], ["Ga", 0.4972, 0.4993, 0.0841], ["Ga", 0.757, 0.7452, 0.0872], ["P", 0.1242, 0.3825, 0.0445], ["P", 0.3712, 0.1264, 0.0434], ["P", 0.1251, 0.8776, 0.0362], ["P", 0.3728, 0.6209, 0.0381], ["P", 0.6275, 0.3775, 0.0371], ["P", 0.875, 0.1164, 0.0397], ["P", 0.6278, 0.8726, 0.0498], ["P", 0.8791, 0.621, 0.0403], ["Ga", 0.0055, 0.2513, 0.0023], ["Ga", 0.2226, 0.0353, 0.9954], ["Ga", 0.0227, 0.7242, 0.9953], ["Ga", 0.2279, 0.5098, 0.9937], ["Ga", 0.5163, 0.2295, 0.9994], ["Ga", 0.7345, 0.9909, 0.0], ["Ga", 0.5171, 0.7481, 0.0039], ["Ga", 0.7373, 0.5181, 0.9931], ["O", 0.4589, 0.8523, 0.9642], ["O", 0.5898, 0.5334, 0.8282], ["O", 0.2347, 0.2401, 0.5864], ["O", 0.6979, 0.9616, 0.8084], ["O", 0.588, 0.9191, 0.4904], ["O", 0.1754, 0.5233, 0.6391], ["O", 0.9413, 0.2159, 0.7999], ["Hf", 0.0651, 0.61, 0.5951], ["Zr", 0.1747, 0.5935, 0.7774], ["O", 0.0304, 0.4656, 0.8943], ["Zr", 0.4861, 0.6137, 0.7792], ["O", 0.095, 0.6905, 0.8348], ["Hf", 0.9691, 0.858, 0.529], ["O", 0.2287, 0.786, 0.6465], ["O", 0.7401, 0.9996, 0.6576], ["O", 0.7866, 0.3097, 0.5739], ["Hf", 0.8324, 0.1804, 0.6982], ["O", 0.1652, 0.0175, 0.6268], ["O", 0.3308, 0.5188, 0.8015], ["Zr", 0.8243, 0.5911, 0.7109], ["Zr", 0.5665, 0.3503, 0.6942], ["Hf", 0.3294, 0.6349, 0.6697], ["Zr", 0.4813, 0.7675, 0.5021], ["Zr", 0.3355, 0.3892, 0.616], ["O", 0.9337, 0.4999, 0.5703], ["O", 0.2631, 0.9936, 0.7131], ["O", 0.1898, 0.2836, 0.6678], ["O", 0.978, 0.8287, 0.6475], ["O", 0.9687, 0.9658, 0.8338], ["O", 0.9872, 0.0899, 0.6723], ["O", 0.9385, 0.5514, 0.6584], ["O", 0.2183, 0.5446, 0.7169], ["O", 0.1872, 0.7948, 0.7657], ["O", 0.4092, 0.7919, 0.5624], ["Zr", 0.0725, 0.4401, 0.6885], ["Zr", 0.8042, 0.4129, 0.624], ["Hf", 0.1842, 0.1452, 0.5284], ["Zr", 0.7571, 0.7317, 0.9278], ["Hf", 0.8271, 0.885, 0.6183], ["O", 0.389, 0.5731, 0.6071], ["O", 0.5615, 0.9234, 0.7269], ["O", 0.3451, 0.8211, 0.4655], ["O", 0.1269, 0.7578, 0.5621], ["O", 0.6857, 0.1956, 0.8197], ["O", 0.6985, 0.5531, 0.597], ["Zr", 0.2534, 0.8867, 0.5855], ["Zr", 0.5923, 0.1091, 0.7707], ["O", 0.6581, 0.7483, 0.8717], ["Hf", 0.3148, 0.1707, 0.701], ["O", 0.542, 0.4634, 0.7478], ["O", 0.4208, 0.4579, 0.6735], ["O", 0.259, 0.2582, 0.8657], ["O", 0.7573, 0.7564, 0.6993], ["Zr", 0.5548, 0.8714, 0.8362], ["Zr", 0.5698, 0.907, 0.6612], ["Hf", 0.0229, 0.8383, 0.796], ["O", 0.6099, 0.0934, 0.9808], ["O", 0.1247, 0.1202, 0.4634], ["O", 0.9758, 0.9033, 0.7366], ["O", 0.8737, 0.6644, 0.8746], ["O", 0.4871, 0.7371, 0.656], ["O", 0.0012, 0.5498, 0.7421], ["O", 0.6434, 0.6611, 0.9767], ["O", 0.9398, 0.3255, 0.7219], ["Zr", 0.5449, 0.6643, 0.598], ["O", 0.7049, 0.4864, 0.6802], ["Zr", 0.2701, 0.2397, 0.9283], ["O", 0.7151, 0.2644, 0.6586], ["O", 0.4108, 0.7732, 0.8108], ["O", 0.8623, 0.2039, 0.8892], ["Zr", 0.8471, 0.1097, 0.837], ["O", 0.1343, 0.6261, 0.9638], ["Hf", 0.9012, 0.3421, 0.5269], ["O", 0.7463, 0.8976, 0.9513], ["Zr", 0.3622, 0.8757, 0.7562], ["Zr", 0.4605, 0.1477, 0.5866], ["Hf", 0.0826, 0.191, 0.6215], ["O", 0.0265, 0.2084, 0.5561], ["O", 0.6921, 0.2785, 0.7424], ["O", 0.3955, 0.7057, 0.7299], ["O", 0.9683, 0.3243, 0.6402], ["O", 0.9468, 0.7465, 0.9428], ["O", 0.4457, 0.998, 0.6295], ["Zr", 0.7574, 0.8702, 0.7494], ["Zr", 0.2995, 0.3259, 0.8086], ["O", 0.9026, 0.969, 0.4804], ["O", 0.7811, 0.5099, 0.7692], ["O", 0.8152, 0.2131, 0.4901], ["O", 0.6634, 0.8133, 0.6115], ["O", 0.5249, 0.9876, 0.882], ["O", 0.6158, 0.1014, 0.5569], ["Hf", 0.2311, 0.4767, 0.5005], ["O", 0.6354, 0.1181, 0.4563], ["O", 0.6376, 0.7342, 0.7836], ["O", 0.2705, 0.4027, 0.9524], ["O", 0.8445, 0.7379, 0.4928], ["O", 0.0449, 0.4168, 0.4865], ["O", 0.1154, 0.4266, 0.8014], ["O", 0.2563, 0.2438, 0.7541], ["O", 0.1309, 0.1696, 0.9728], ["O", 0.2958, 0.0386, 0.9416], ["Hf", 0.4798, 0.014, 0.9404], ["O", 0.1175, 0.9714, 0.5383], ["O", 0.9096, 0.3384, 0.9669], ["O", 0.8977, 0.7351, 0.5743], ["O", 0.1551, 0.6108, 0.4588], ["O", 0.7728, 0.5175, 0.9347], ["O", 0.8488, 0.9684, 0.5605], ["O", 0.4489, 0.0024, 0.7938], ["Hf", 0.7248, 0.0522, 0.5118], ["O", 0.2684, 0.2923, 0.4903], ["Zr", 0.9409, 0.3908, 0.7854], ["Zr", 0.0439, 0.6404, 0.8971], ["Hf", 0.8756, 0.3795, 0.9076], ["O", 0.3341, 0.0489, 0.5515], ["O", 0.4487, 0.2191, 0.9445], ["Hf", 0.0888, 0.928, 0.6818], ["O", 0.4888, 0.1818, 0.7211], ["O", 0.766, 0.0591, 0.7406], ["O", 0.425, 0.2385, 0.6478], ["O", 0.5981, 0.6695, 0.454], ["O", 0.866, 0.7455, 0.7866], ["O", 0.7966, 0.4735, 0.4995], ["O", 0.3984, 0.5519, 0.4861], ["O", 0.6132, 0.677, 0.5368], ["Hf", 0.7856, 0.6091, 0.5396], ["Zr", 0.7557, 0.6285, 0.8262], ["O", 0.815, 0.4282, 0.8395], ["Zr", 0.644, 0.3727, 0.7988], ["O", 0.1861, 0.5087, 0.5583], ["O", 0.4776, 0.2837, 0.8032], ["O", 0.4529, 0.3297, 0.5732]]}, "structure_after_r2scan": {"lattice_angstrom": [[10.9, 0.0, 0.0], [0.0, 10.9, 0.0], [0.0, 0.0, 31.367]], "sites_fractional": [["Ga", 0.9983, 0.0272, 0.4372], ["Ga", 0.2294, 0.2293, 0.4354], ["Ga", 0.0243, 0.5093, 0.4361], ["Ga", 0.2414, 0.7409, 0.4294], ["Ga", 0.5318, 0.9985, 0.4356], ["Ga", 0.7386, 0.2416, 0.4362], ["Ga", 0.4991, 0.5409, 0.438], ["Ga", 0.7509, 0.7315, 0.4417], ["P", 0.131, 0.3726, 0.3903], ["P", 0.3775, 0.1152, 0.397], ["P", 0.1117, 0.8794, 0.3944], ["P", 0.3738, 0.6293, 0.3855], ["P", 0.6176, 0.3857, 0.3991], ["P", 0.8749, 0.1372, 0.3899], ["P", 0.6439, 0.8698, 0.3913], ["P", 0.8783, 0.6177, 0.3955], ["Ga", 0.0025, 0.2537, 0.3464], ["Ga", 0.2482, 0.9971, 0.35], ["Ga", 0.9966, 0.7496, 0.3492], ["Ga", 0.2517, 0.4985, 0.3459], ["Ga", 0.4983, 0.2507, 0.3515], ["Ga", 0.7542, 0.0031, 0.3473], ["Ga", 0.5066, 0.7552, 0.3471], ["Ga", 0.7479, 0.4977, 0.3502], ["P", 0.125, 0.125, 0.3041], ["P", 0.375, 0.375, 0.3041], ["P", 0.125, 0.625, 0.3041], ["P", 0.375, 0.875, 0.3041], ["P", 0.625, 0.125, 0.3041], ["P", 0.875, 0.375, 0.3041], ["P", 0.625, 0.625, 0.3041], ["P", 0.875, 0.875, 0.3041], ["Ga", 0.0, 0.0, 0.2606], ["Ga", 0.25, 0.25, 0.2606], ["Ga", 0.0, 0.5, 0.2606], ["Ga", 0.25, 0.75, 0.2606], ["Ga", 0.5, 0.0, 0.2606], ["Ga", 0.75, 0.25, 0.2606], ["Ga", 0.5, 0.5, 0.2606], ["Ga", 0.75, 0.75, 0.2606], ["P", 0.125, 0.375, 0.2172], ["P", 0.375, 0.125, 0.2172], ["P", 0.125, 0.875, 0.2172], ["P", 0.375, 0.625, 0.2172], ["P", 0.625, 0.375, 0.2172], ["P", 0.875, 0.125, 0.2172], ["P", 0.625, 0.875, 0.2172], ["P", 0.875, 0.625, 0.2172], ["Ga", 0.0, 0.25, 0.1737], ["Ga", 0.25, 0.0, 0.1737], ["Ga", 0.0, 0.75, 0.1737], ["Ga", 0.25, 0.5, 0.1737], ["Ga", 0.5, 0.25, 0.1737], ["Ga", 0.75, 0.0, 0.1737], ["Ga", 0.5, 0.75, 0.1737], ["Ga", 0.75, 0.5, 0.1737], ["P", 0.125, 0.125, 0.1303], ["P", 0.375, 0.375, 0.1303], ["P", 0.125, 0.625, 0.1303], ["P", 0.375, 0.875, 0.1303], ["P", 0.625, 0.125, 0.1303], ["P", 0.875, 0.375, 0.1303], ["P", 0.625, 0.625, 0.1303], ["P", 0.875, 0.875, 0.1303], ["Ga", 0.9986, 0.9976, 0.085], ["Ga", 0.2477, 0.2549, 0.0867], ["Ga", 0.9978, 0.5009, 0.0874], ["Ga", 0.2514, 0.7512, 0.0836], ["Ga", 0.4961, 0.0024, 0.0879], ["Ga", 0.7515, 0.2484, 0.0841], ["Ga", 0.4961, 0.5002, 0.0844], ["Ga", 0.7557, 0.746, 0.0875], ["P", 0.1226, 0.3826, 0.0445], ["P", 0.3682, 0.1258, 0.0435], ["P", 0.1233, 0.8781, 0.0363], ["P", 0.3699, 0.6207, 0.0383], ["P", 0.6249, 0.3778, 0.0379], ["P", 0.8729, 0.1168, 0.0398], ["P", 0.6271, 0.8744, 0.0501], ["P", 0.876, 0.6203, 0.041], ["Ga", 0.002, 0.2527, 0.0024], ["Ga", 0.2191, 0.0366, 0.9951], ["Ga", 0.0182, 0.7243, 0.9963], ["Ga", 0.2242, 0.5103, 0.9933], ["Ga", 0.5124, 0.2309, 0.9999], ["Ga", 0.7315, 0.9931, 0.9997], ["Ga", 0.5133, 0.7505, 0.0052], ["Ga", 0.7324, 0.5193, 0.994], ["O", 0.453, 0.8563, 0.9664], ["O", 0.5754, 0.5327, 0.8289], ["O", 0.2256, 0.2422, 0.5879], ["O", 0.6844, 0.9635, 0.8113], ["O", 0.5823, 0.9248, 0.4901], ["O", 0.1684, 0.5109, 0.6376], ["O", 0.9281, 0.2159, 0.8014], ["Hf", 0.0764, 0.6216, 0.5937], ["Zr", 0.1605, 0.5945, 0.7772], ["O", 0.0196, 0.4645, 0.8952], ["Zr", 0.474, 0.6146, 0.7795], ["O", 0.0851, 0.688, 0.8358], ["Hf", 0.9584, 0.8634, 0.5284], ["O", 0.2031, 0.7498, 0.6297], ["O", 0.7302, 0.0091, 0.6592], ["O", 0.782, 0.3162, 0.5759], ["Hf", 0.8098, 0.1859, 0.7007], ["O", 0.1491, 0.0157, 0.629], ["O", 0.3184, 0.5164, 0.799], ["Zr", 0.813, 0.5947, 0.7133], ["Zr", 0.5545, 0.3558, 0.6944], ["Hf", 0.3179, 0.6324, 0.6682], ["Zr", 0.4777, 0.7721, 0.5014], ["Zr", 0.3284, 0.3912, 0.6153], ["O", 0.9301, 0.5103, 0.5728], ["O", 0.2474, 0.9901, 0.7133], ["O", 0.1796, 0.2788, 0.6694], ["O", 0.962, 0.8436, 0.6536], ["O", 0.9554, 0.9652, 0.8378], ["O", 0.9707, 0.1035, 0.6757], ["O", 0.9281, 0.5544, 0.6624], ["O", 0.2004, 0.5545, 0.7153], ["O", 0.1708, 0.7982, 0.7674], ["O", 0.3979, 0.7962, 0.5611], ["Zr", 0.0608, 0.439, 0.6885], ["Zr", 0.7977, 0.4225, 0.6252], ["Hf", 0.1766, 0.1518, 0.529], ["Zr", 0.7495, 0.7327, 0.9288], ["Hf", 0.8179, 0.8936, 0.6191], ["O", 0.3899, 0.5703, 0.6069], ["O", 0.5472, 0.9246, 0.7297], ["O", 0.3427, 0.8267, 0.4644], ["O", 0.1169, 0.7598, 0.5514], ["O", 0.6734, 0.1985, 0.8207], ["O", 0.6878, 0.5587, 0.5976], ["Zr", 0.235, 0.8857, 0.5811], ["Zr", 0.5727, 0.112, 0.7731], ["O", 0.6464, 0.7465, 0.8732], ["Hf", 0.3092, 0.1655, 0.6986], ["O", 0.5304, 0.4647, 0.7484], ["O", 0.4079, 0.4657, 0.6749], ["O", 0.2543, 0.2585, 0.8648], ["O", 0.7432, 0.7603, 0.7034], ["Zr", 0.5418, 0.8688, 0.8377], ["Zr", 0.5604, 0.9138, 0.6648], ["Hf", 0.0089, 0.8383, 0.8001], ["O", 0.6065, 0.0961, 0.9815], ["O", 0.1211, 0.1216, 0.4637], ["O", 0.9552, 0.9143, 0.7424], ["O", 0.8648, 0.6658, 0.8757], ["O", 0.4616, 0.7522, 0.6545], ["O", 0.9897, 0.5499, 0.7453], ["O", 0.6405, 0.6637, 0.9786], ["O", 0.9263, 0.3279, 0.7231], ["Zr", 0.5352, 0.676, 0.5981], ["O", 0.6933, 0.4933, 0.6814], ["Zr", 0.2652, 0.2407, 0.9279], ["O", 0.7029, 0.273, 0.6591], ["O", 0.3967, 0.7705, 0.8119], ["O", 0.8466, 0.2035, 0.8908], ["Zr", 0.8328, 0.1096, 0.8387], ["O", 0.1289, 0.6269, 0.9641], ["Hf", 0.8945, 0.3517, 0.5286], ["O", 0.7395, 0.9003, 0.9509], ["Zr", 0.3462, 0.8746, 0.7577], ["Zr", 0.4538, 0.1502, 0.5872], ["Hf", 0.0733, 0.1938, 0.622], ["O", 0.0199, 0.2162, 0.5566], ["O", 0.681, 0.2823, 0.7427], ["O", 0.381, 0.7072, 0.7301], ["O", 0.9621, 0.3304, 0.6402], ["O", 0.9379, 0.7443, 0.9444], ["O", 0.4396, 0.0159, 0.6362], ["Zr", 0.7455, 0.8743, 0.753], ["Zr", 0.2877, 0.3235, 0.8069], ["O", 0.894, 0.9745, 0.48], ["O", 0.7685, 0.5106, 0.7708], ["O", 0.8085, 0.2214, 0.4914], ["O", 0.6573, 0.8157, 0.6172], ["O", 0.5167, 0.9853, 0.8834], ["O", 0.6067, 0.1039, 0.557], ["Hf", 0.2287, 0.4812, 0.499], ["O", 0.6314, 0.1229, 0.4557], ["O", 0.6247, 0.7357, 0.7862], ["O", 0.2643, 0.4036, 0.9517], ["O", 0.8416, 0.741, 0.4937], ["O", 0.0385, 0.4238, 0.4873], ["O", 0.1071, 0.4221, 0.8007], ["O", 0.2515, 0.2364, 0.7526], ["O", 0.128, 0.1716, 0.9732], ["O", 0.2906, 0.0395, 0.941], ["Hf", 0.4748, 0.0164, 0.9416], ["O", 0.1047, 0.9808, 0.5397], ["O", 0.9041, 0.3401, 0.9677], ["O", 0.8948, 0.7473, 0.5772], ["O", 0.1547, 0.6117, 0.4569], ["O", 0.7625, 0.5167, 0.9354], ["O", 0.8362, 0.9744, 0.5606], ["O", 0.4329, 0.0009, 0.7959], ["Hf", 0.7183, 0.059, 0.5118], ["O", 0.2624, 0.2959, 0.4905], ["Zr", 0.9298, 0.3905, 0.7866], ["Zr", 0.036, 0.6388, 0.8987], ["Hf", 0.8644, 0.3792, 0.9087], ["O", 0.3243, 0.052, 0.5527], ["O", 0.4434, 0.2208, 0.9452], ["Hf", 0.0612, 0.9506, 0.6881], ["O", 0.4805, 0.1817, 0.7205], ["O", 0.7469, 0.0624, 0.7428], ["O", 0.42, 0.2502, 0.6483], ["O", 0.5963, 0.6711, 0.4558], ["O", 0.8539, 0.7462, 0.7894], ["O", 0.7872, 0.4821, 0.5029], ["O", 0.3963, 0.5554, 0.4861], ["O", 0.6133, 0.6977, 0.5393], ["Hf", 0.7821, 0.6181, 0.5426], ["Zr", 0.7433, 0.6276, 0.8284], ["O", 0.8034, 0.4308, 0.8409], ["Zr", 0.6331, 0.3743, 0.7994], ["O", 0.1888, 0.5172, 0.557], ["O", 0.4674, 0.2798, 0.8012], ["O", 0.4422, 0.3278, 0.5715]]}, "definitions": "The barrier for holes is the channel's valence edge less the insulator's, and that for electrons is the insulator's conduction edge less the channel's. By our own rule, the glass's valence edge passes over one filled level for every 20 anions, which in oxides usually puts it 0.2 to 0.7 eV under the highest, and with nitrogen can put it further. Its conduction edge passes over up to as many empty levels that are spread over fewer than ten atoms.", "run_times": ["r²SCAN and HSE06 on the channel's crystal in our DFT code (8 atoms): 15 s on 16 vCPUs (AMD EPYC).", "melt, quench and vibrations of the glass with PET-MAD, 6 runs (99 atoms): 1,718 to 1,877 s each on 4 vCPUs (AMD EPYC).", "r²SCAN relaxation of the glass in our DFT code, 6 runs (99 atoms): 141 to 843 s each on 16 vCPUs (AMD EPYC, Intel Xeon).", "levels of the glass in our DFT code, once with HSE06 and twice with dielectric-dependent PBE0, 6 runs (99 atoms): 269 to 452 s each on 16 vCPUs (AMD EPYC).", "melt and quench of the insulator on the channel with PET-MAD, 10 runs (220 atoms): 642 to 1,605 s each on 16 vCPUs (AMD EPYC, Intel Xeon).", "r²SCAN relaxation of the stack in our DFT code, 10 runs (220 atoms): 181 to 743 s each on 16 vCPUs (AMD EPYC, Intel Xeon)."]}